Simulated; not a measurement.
{"series": "Wet etching of Si(SiH₃)(OH)₂–SiH₃, with no further water molecules", "what_changes": "the etchant", "about": "These values are gathered from the members' own records, and the series may have further members that aren't given here. A pair of members is compared in the methods that have both. The methods disagree on it if two put it in opposite orders, each by more than any stated margin, and it's otherwise too close to tell if one is within that margin. Signs are counted likewise. A percentage is null where the mean size is within the margin. Agreement between methods doesn't show that they're right.", "quantities": [{"quantity": "the free-energy barrier at 25 °C, in kJ/mol, as the largest rise from the separate reactants, their complex or an intermediate", "methods_and_checks": ["Each cluster is a free molecule, whose name gives the bond that breaks after a dash, or as atoms 1 and 2 of its SMILES, and one step's rate isn't a film's etch rate. The functionals' values are def2-TZVPD single points by PySCF 2.15.1, in SMD water unless another continuum is named, on B3LYP-D4's structures, which a learned potential proposed, and with B3LYP-D4's vibrations. Any CCSD(T) is Psi4 1.11's DLPNO, with MP2's correction to the basis limit and ωB97M-V's solvation. The separate reactants are the cluster alone, and the etchant with its waters, each at 1 mol/L but for water, which is pure. Every method's barrier is along the path whose top is the lowest found by ωB97M-V, though it may start from a minimum beside that path, and every method's highest free energy is on that same path, which needn't be the lowest by the other methods. These calculations missed their check against measurements. ωB97M-V's barriers are 13 kJ/mol (17%) off on average for molecules in water, and order 49 of 53 clearly different pairs rightly, but its differences are about as far off as the measured ones are large. Against films' etch rates it's 27 kJ/mol (30%) off for Si, Ge and their compounds, and 44 (54%) too low for metals' oxides. It orders only 24 of 35 clear pairs of films rightly, and wrongly makes nitride faster than silica in dilute HF, and Ge slower than Si in H₂O₂.", {"for": ["OH⁻", "F⁻", "HF₂⁻", "HO₂⁻, as an oxidant"], "about": "The continuum alone hydrates a small ion too weakly, so with few waters the separate reactants lie too high, by tens of kJ/mol where there are none, and the levels above them are too low. The barrier can still be much higher, with so little water to carry a proton or hydrate the group that leaves."}, {"for": ["OH⁻"], "about": "Water's own path also runs in such a bath, so a barrier above water's doesn't mean that this etchant slows the step."}, {"for": ["H₂O₂, as an oxidant", "HO₂⁻, as an oxidant"], "about": "In our oxidations by peroxides, ωB97M-V is on average 14 kJ/mol (about 12% of the barrier) above CCSD(T) at 100 highest saddles whose O–O is over 1.7 Å, by up to 49, but on average level with it at 292 shorter ones. So a barrier with a long O–O is probably too high, and its choice between two mechanisms with unlike O–O lengths is unreliable."}, {"for": ["H₂O₂, as an oxidant", "HO₂⁻, as an oxidant"], "about": "The products' complex is the lowest oxidised form that was found, which may lie further steps beyond the last saddle."}], "members": [{"member": "water", "note": "Direct.", "ωB97M-V": 134.9, "PBE0-D3(BJ)": 137.6, "r²SCAN-D4": 135.0, "LC-ωPBE-D3(BJ)": 151.9, "CCSD(T)": 148.3, "ωB97M-V in C-PCM": 138.8}, {"member": "OH⁻", "note": "Associative.", "ωB97M-V": 52.3, "PBE0-D3(BJ)": 58.6, "r²SCAN-D4": 57.0, "LC-ωPBE-D3(BJ)": 56.0, "CCSD(T)": 59.0, "ωB97M-V in C-PCM": 47.8}, {"member": "HF", "note": "Direct.", "ωB97M-V": 152.6, "PBE0-D3(BJ)": 151.3, "r²SCAN-D4": 132.9, "LC-ωPBE-D3(BJ)": 157.1, "CCSD(T)": 168.3, "ωB97M-V in C-PCM": 154.5}, {"member": "F⁻", "note": "Associative.", "ωB97M-V": 14.4, "PBE0-D3(BJ)": 25.5, "r²SCAN-D4": 21.7, "LC-ωPBE-D3(BJ)": 21.8, "CCSD(T)": 19.5, "ωB97M-V in C-PCM": 14.4}, {"member": "HF₂⁻", "note": "Associative.", "ωB97M-V": 33.4, "PBE0-D3(BJ)": 44.1, "r²SCAN-D4": 45.0, "LC-ωPBE-D3(BJ)": 56.5, "CCSD(T)": 34.7, "ωB97M-V in C-PCM": 30.5}, {"member": "H₂O₂, as an oxidant", "note": "Oxidation in one step.", "ωB97M-V": 135.0, "PBE0-D3(BJ)": 113.9, "r²SCAN-D4": 69.9, "LC-ωPBE-D3(BJ)": 162.7, "CCSD(T)": 114.0, "ωB97M-V in C-PCM": 136.3}, {"member": "HO₂⁻, as an oxidant", "note": "Oxidation in several steps.", "ωB97M-V": 24.9, "PBE0-D3(BJ)": 34.2, "r²SCAN-D4": 31.3, "LC-ωPBE-D3(BJ)": 30.4, "CCSD(T)": 30.3, "ωB97M-V in C-PCM": 23.6}], "agreement": {"margin": 4.0, "all methods": {"on_each_member's_sign": {"agree": 7, "disagree": 0}, "on_each_pair's_order": {"agree": 17, "disagree": 2, "too_close_to_tell": 2}}, "PBE0-D3(BJ) against ωB97M-V": {"on_each_member's_sign": {"agree": 7, "disagree": 0}, "on_each_pair's_order": {"agree": 20, "disagree": 0, "too_close_to_tell": 1}, "mean_difference": 2.53, "mean_absolute_difference_as_percent_of_the_mean_size": 11.4, "mean_absolute_difference_in_changes_between_members_as_percent_of_their_mean_size": 17.3}, "r²SCAN-D4 against ωB97M-V": {"on_each_member's_sign": {"agree": 7, "disagree": 0}, "on_each_pair's_order": {"agree": 19, "disagree": 0, "too_close_to_tell": 2}, "mean_difference": -7.81, "mean_absolute_difference_as_percent_of_the_mean_size": 21.0, "mean_absolute_difference_in_changes_between_members_as_percent_of_their_mean_size": 39.4}, "LC-ωPBE-D3(BJ) against ωB97M-V": {"on_each_member's_sign": {"agree": 7, "disagree": 0}, "on_each_pair's_order": {"agree": 18, "disagree": 1, "too_close_to_tell": 2}, "mean_difference": 12.7, "mean_absolute_difference_as_percent_of_the_mean_size": 16.2, "mean_absolute_difference_in_changes_between_members_as_percent_of_their_mean_size": 16.4}, "CCSD(T) against ωB97M-V": {"on_each_member's_sign": {"agree": 7, "disagree": 0}, "on_each_pair's_order": {"agree": 20, "disagree": 0, "too_close_to_tell": 1}, "mean_difference": 3.8, "mean_absolute_difference_as_percent_of_the_mean_size": 12.5, "mean_absolute_difference_in_changes_between_members_as_percent_of_their_mean_size": 18.5}, "ωB97M-V in C-PCM against ωB97M-V": {"on_each_member's_sign": {"agree": 7, "disagree": 0}, "on_each_pair's_order": {"agree": 20, "disagree": 0, "too_close_to_tell": 1}, "mean_difference": -0.229, "mean_absolute_difference_as_percent_of_the_mean_size": 2.9, "mean_absolute_difference_in_changes_between_members_as_percent_of_their_mean_size": 5.1}}}, {"quantity": "the path's highest free energy above the separate reactants at 25 °C, in kJ/mol", "methods_and_checks": ["Each cluster is a free molecule, whose name gives the bond that breaks after a dash, or as atoms 1 and 2 of its SMILES, and one step's rate isn't a film's etch rate. The functionals' values are def2-TZVPD single points by PySCF 2.15.1, in SMD water unless another continuum is named, on B3LYP-D4's structures, which a learned potential proposed, and with B3LYP-D4's vibrations. Any CCSD(T) is Psi4 1.11's DLPNO, with MP2's correction to the basis limit and ωB97M-V's solvation. The separate reactants are the cluster alone, and the etchant with its waters, each at 1 mol/L but for water, which is pure. Every method's barrier is along the path whose top is the lowest found by ωB97M-V, though it may start from a minimum beside that path, and every method's highest free energy is on that same path, which needn't be the lowest by the other methods. These calculations missed their check against measurements. ωB97M-V's barriers are 13 kJ/mol (17%) off on average for molecules in water, and order 49 of 53 clearly different pairs rightly, but its differences are about as far off as the measured ones are large. Against films' etch rates it's 27 kJ/mol (30%) off for Si, Ge and their compounds, and 44 (54%) too low for metals' oxides. It orders only 24 of 35 clear pairs of films rightly, and wrongly makes nitride faster than silica in dilute HF, and Ge slower than Si in H₂O₂.", {"for": ["OH⁻", "F⁻", "HF₂⁻", "HO₂⁻, as an oxidant"], "about": "The continuum alone hydrates a small ion too weakly, so with few waters the separate reactants lie too high, by tens of kJ/mol where there are none, and the levels above them are too low. The barrier can still be much higher, with so little water to carry a proton or hydrate the group that leaves."}, {"for": ["OH⁻"], "about": "Water's own path also runs in such a bath, so a barrier above water's doesn't mean that this etchant slows the step."}, {"for": ["H₂O₂, as an oxidant", "HO₂⁻, as an oxidant"], "about": "In our oxidations by peroxides, ωB97M-V is on average 14 kJ/mol (about 12% of the barrier) above CCSD(T) at 100 highest saddles whose O–O is over 1.7 Å, by up to 49, but on average level with it at 292 shorter ones. So a barrier with a long O–O is probably too high, and its choice between two mechanisms with unlike O–O lengths is unreliable."}, {"for": ["H₂O₂, as an oxidant", "HO₂⁻, as an oxidant"], "about": "The products' complex is the lowest oxidised form that was found, which may lie further steps beyond the last saddle."}], "members": [{"member": "water", "ωB97M-V": 134.9, "PBE0-D3(BJ)": 137.6, "r²SCAN-D4": 135.0, "LC-ωPBE-D3(BJ)": 151.9, "CCSD(T)": 148.3, "ωB97M-V in C-PCM": 138.8}, {"member": "OH⁻", "ωB97M-V": -3.3, "PBE0-D3(BJ)": -1.9, "r²SCAN-D4": -9.3, "LC-ωPBE-D3(BJ)": 4.0, "CCSD(T)": 1.6, "ωB97M-V in C-PCM": -29.8}, {"member": "HF", "ωB97M-V": 152.6, "PBE0-D3(BJ)": 151.3, "r²SCAN-D4": 132.9, "LC-ωPBE-D3(BJ)": 157.1, "CCSD(T)": 168.3, "ωB97M-V in C-PCM": 154.5}, {"member": "F⁻", "ωB97M-V": -24.4, "PBE0-D3(BJ)": -19.3, "r²SCAN-D4": -30.5, "LC-ωPBE-D3(BJ)": -14.8, "CCSD(T)": -20.8, "ωB97M-V in C-PCM": -24.3}, {"member": "HF₂⁻", "ωB97M-V": 29.3, "PBE0-D3(BJ)": 39.3, "r²SCAN-D4": 32.8, "LC-ωPBE-D3(BJ)": 56.5, "CCSD(T)": 31.4, "ωB97M-V in C-PCM": 26.9}, {"member": "H₂O₂, as an oxidant", "ωB97M-V": 135.0, "PBE0-D3(BJ)": 113.9, "r²SCAN-D4": 69.9, "LC-ωPBE-D3(BJ)": 162.7, "CCSD(T)": 114.0, "ωB97M-V in C-PCM": 136.3}, {"member": "HO₂⁻, as an oxidant", "ωB97M-V": -2.2, "PBE0-D3(BJ)": -0.2, "r²SCAN-D4": -9.6, "LC-ωPBE-D3(BJ)": 5.8, "CCSD(T)": 2.0, "ωB97M-V in C-PCM": -26.1}], "agreement": {"margin": 4.0, "all methods": {"on_each_member's_sign": {"agree": 5, "disagree": 1, "too_close_to_tell": 1}, "on_each_pair's_order": {"agree": 15, "disagree": 3, "too_close_to_tell": 3}}, "PBE0-D3(BJ) against ωB97M-V": {"on_each_member's_sign": {"agree": 5, "disagree": 0, "too_close_to_tell": 2}, "on_each_pair's_order": {"agree": 19, "disagree": 0, "too_close_to_tell": 2}, "mean_difference": -0.171, "mean_absolute_difference_as_percent_of_the_mean_size": 9.1, "mean_absolute_difference_in_changes_between_members_as_percent_of_their_mean_size": 11.4}, "r²SCAN-D4 against ωB97M-V": {"on_each_member's_sign": {"agree": 5, "disagree": 0, "too_close_to_tell": 2}, "on_each_pair's_order": {"agree": 18, "disagree": 0, "too_close_to_tell": 3}, "mean_difference": -14.4, "mean_absolute_difference_as_percent_of_the_mean_size": 22.4, "mean_absolute_difference_in_changes_between_members_as_percent_of_their_mean_size": 26.1}, "LC-ωPBE-D3(BJ) against ωB97M-V": {"on_each_member's_sign": {"agree": 5, "disagree": 0, "too_close_to_tell": 2}, "on_each_pair's_order": {"agree": 18, "disagree": 1, "too_close_to_tell": 2}, "mean_difference": 14.5, "mean_absolute_difference_as_percent_of_the_mean_size": 21.0, "mean_absolute_difference_in_changes_between_members_as_percent_of_their_mean_size": 12.5}, "CCSD(T) against ωB97M-V": {"on_each_member's_sign": {"agree": 5, "disagree": 0, "too_close_to_tell": 2}, "on_each_pair's_order": {"agree": 19, "disagree": 0, "too_close_to_tell": 2}, "mean_difference": 3.27, "mean_absolute_difference_as_percent_of_the_mean_size": 13.5, "mean_absolute_difference_in_changes_between_members_as_percent_of_their_mean_size": 14.2}, "ωB97M-V in C-PCM against ωB97M-V": {"on_each_member's_sign": {"agree": 5, "disagree": 0, "too_close_to_tell": 2}, "on_each_pair's_order": {"agree": 17, "disagree": 1, "too_close_to_tell": 3}, "mean_difference": -6.51, "mean_absolute_difference_as_percent_of_the_mean_size": 12.5, "mean_absolute_difference_in_changes_between_members_as_percent_of_their_mean_size": 15.5}}}, {"quantity": "the free energy of the whole reaction with the neutral reagent, between separate molecules with no explicit water at 25 °C, in kJ/mol", "methods_and_checks": ["Each cluster is a free molecule, whose name gives the bond that breaks after a dash, or as atoms 1 and 2 of its SMILES, and one step's rate isn't a film's etch rate. The functionals' values are def2-TZVPD single points by PySCF 2.15.1, in SMD water unless another continuum is named, on B3LYP-D4's structures, which a learned potential proposed, and with B3LYP-D4's vibrations. Any CCSD(T) is Psi4 1.11's DLPNO, with MP2's correction to the basis limit and ωB97M-V's solvation. The separate reactants are the cluster alone, and the etchant with its waters, each at 1 mol/L but for water, which is pure.", "Against eight measured equilibria, ωB97M-V's net reactions are 28 kJ/mol (109%) too favourable for the four in which HF replaces a borate's OH, and 6 (47%) off on average for the rest.", {"for": ["HF"], "about": "Against the NBS tables (Wagman et al., J. Phys. Chem. Ref. Data 11, Suppl. 2, 1982), ωB97M-V in SMD hydrates a lone HF 14 kJ/mol (43%) too weakly, and a water 4 kJ/mol (16%) too strongly, which by itself makes the side with HF too high."}], "members": [{"member": "water", "ωB97M-V": -127.6, "PBE0-D3(BJ)": -106.6, "r²SCAN-D4": -122.2, "LC-ωPBE-D3(BJ)": -113.1, "CCSD(T)": -122.5, "ωB97M-V in C-PCM": -131.7}, {"member": "HF", "ωB97M-V": -163.4, "PBE0-D3(BJ)": -140.1, "r²SCAN-D4": -158.7, "LC-ωPBE-D3(BJ)": -147.7, "CCSD(T)": -158.3, "ωB97M-V in C-PCM": -165.0}, {"member": "H₂O₂, as an oxidant", "ωB97M-V": -546.1, "PBE0-D3(BJ)": -519.1, "r²SCAN-D4": -534.9, "LC-ωPBE-D3(BJ)": -534.3, "CCSD(T)": -556.0, "ωB97M-V in C-PCM": -548.6}], "agreement": {"margin": 4.0, "all methods": {"on_each_member's_sign": {"agree": 3, "disagree": 0}, "on_each_pair's_order": {"agree": 3, "disagree": 0}}, "PBE0-D3(BJ) against ωB97M-V": {"on_each_member's_sign": {"agree": 3, "disagree": 0}, "on_each_pair's_order": {"agree": 3, "disagree": 0}, "mean_difference": 23.8, "mean_absolute_difference_as_percent_of_the_mean_size": 8.5, "mean_absolute_difference_in_changes_between_members_as_percent_of_their_mean_size": 1.4}, "r²SCAN-D4 against ωB97M-V": {"on_each_member's_sign": {"agree": 3, "disagree": 0}, "on_each_pair's_order": {"agree": 3, "disagree": 0}, "mean_difference": 7.1, "mean_absolute_difference_as_percent_of_the_mean_size": 2.5, "mean_absolute_difference_in_changes_between_members_as_percent_of_their_mean_size": 1.6}, "LC-ωPBE-D3(BJ) against ωB97M-V": {"on_each_member's_sign": {"agree": 3, "disagree": 0}, "on_each_pair's_order": {"agree": 3, "disagree": 0}, "mean_difference": 14.0, "mean_absolute_difference_as_percent_of_the_mean_size": 5.0, "mean_absolute_difference_in_changes_between_members_as_percent_of_their_mean_size": 0.9}, "CCSD(T) against ωB97M-V": {"on_each_member's_sign": {"agree": 3, "disagree": 0}, "on_each_pair's_order": {"agree": 3, "disagree": 0}, "mean_difference": 0.1, "mean_absolute_difference_as_percent_of_the_mean_size": 2.4, "mean_absolute_difference_in_changes_between_members_as_percent_of_their_mean_size": 3.6}, "ωB97M-V in C-PCM against ωB97M-V": {"on_each_member's_sign": {"agree": 3, "disagree": 0}, "on_each_pair's_order": {"agree": 3, "disagree": 0}, "mean_difference": -2.73, "mean_absolute_difference_as_percent_of_the_mean_size": 1.0, "mean_absolute_difference_in_changes_between_members_as_percent_of_their_mean_size": 0.6}}}]}